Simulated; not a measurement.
{"formula": "C12H12CdN4O5S", "space_group": "P-1", "property": "orbital make-up of the electronic states", "method": {"name": "r²SCAN+rVV10, with Löwdin's projections of the states", "program": "our DFT code", "known_error": "In our tests on 61 crystals, our DFT code and VASP agreed within 0.05 eV on a centre and 1 point on a share nine times in ten, but another choice of orbitals often changes a share by 10 to 60% of itself, and typically moves a centre by 0.1 eV, or by 0.3 for an early metal's d and 0.7 for a metal's p."}, "notes": ["Our DFT code projects the states on free atoms' orbitals, made orthogonal by Löwdin's method, and our own script averages over energy, so counts and shares are approximate.", "A shell's centre is the mean energy of the middle 80% of its filled states, over all its element's atoms, and its marks are the means around their 10% and 90% points. Its count includes its share of the bonds, so a formally empty shell has one too.", "What a shell has below the lowest energy that is counted, as in the 2s bands of N, O and F, is left out, so its count can be short.", "In our tests against measurement (in arXiv:1505.05245 and arXiv:2007.11150), r²SCAN put the d states of Zn and Cd 1.6 to 3.2 eV too high.", "Energies are from the valence-band top, and states are counted down to −12 eV, or −17 for Cd 4d. A shell may have gaps between its marks, so its centre is a mean and needn't be a level. Weight in a distant band can pull a mark far out, and the centre too.", "The shares of the highest filled and the lowest empty state are means over any states that are degenerate with them. Those within 0.3 eV can differ, since a flatter band nearby can outweigh that state.", "The rest of the states lies in shells that aren't named, such as most elements' outer s, or in no orbital, as between the atoms. Most metals' empty p shells aren't projected on, so their neighbours' counts and shares take in part of that weight.", "The remaining notes are on the crystal's structure and ground state.", "The gap in r²SCAN+rVV10 is typically 20 to 30% too narrow, by our tests."], "structure": {"cell": {"a": 7.525, "b": 10.51, "c": 10.694, "alpha": 103.72, "beta": 101.75, "gamma": 107.35}, "sites": [["Cd", "2i", 0.2168, 0.1329, 0.2398], ["C", "2i", 0.0277, 0.156, 0.4944], ["C", "2i", 0.1965, 0.5387, 0.6404], ["C", "2i", 0.1969, 0.3448, 0.0995], ["C", "2i", 0.2303, 0.4863, 0.0863], ["C", "2i", 0.2581, 0.8745, 0.161], ["C", "2i", 0.2638, 0.733, 0.1162], ["C", "2i", 0.275, 0.2203, 0.6753], ["C", "2i", 0.3011, 0.5359, -0.009], ["C", "2i", 0.3221, 0.6767, 0.0088], ["C", "2i", 0.3408, 0.2227, 0.5652], ["C", "2i", 0.3178, 0.7692, 0.7268], ["C", "2i", 0.3877, 0.588, 0.6435], ["O", "2i", 0.1121, 0.9864, 0.8633], ["O", "2i", 0.1494, 0.3235, 0.2031], ["O", "2i", 0.2184, 0.9131, 0.2702], ["O", "2i", 0.2234, 0.2565, 0.0116], ["O", "2i", 0.2929, 0.9545, 0.0903], ["N", "2i", 0.0766, 0.1785, 0.6279], ["N", "2i", 0.1546, 0.6549, 0.6926], ["N", "2i", 0.185, 0.183, 0.4528], ["N", "2i", 0.4618, 0.7322, 0.6976], ["H", "2i", 0.0235, 0.8421, 0.3195], ["H", "2i", 0.0295, 0.6543, 0.7176], ["H", "2i", 0.121, 0.8827, 0.5686], ["H", "2i", 0.0895, 0.4338, 0.6069], ["H", "2i", 0.1462, 0.0862, 0.913], ["H", "2i", 0.1675, 0.9518, 0.9335], ["H", "2i", 0.3362, 0.4712, 0.9122], ["H", "2i", 0.3486, 0.2434, 0.7802], ["H", "2i", 0.3814, 0.7379, 0.9488], ["H", "2i", 0.3282, 0.8749, 0.7749], ["H", "2i", 0.477, 0.5304, 0.6132], ["H", "2i", 0.4877, 0.2493, 0.559], ["S", "2i", 0.1892, 0.6135, 0.1977]], "relaxed_in": "r²SCAN+rVV10", "starting_structure": "a measured one from the Crystallography Open Database"}, "values": {"filled_shells": {"Cd 4d": {"electrons_per_atom": 10.0, "centre_eV": -6.21, "lower_mark_eV": -6.9, "upper_mark_eV": -4.4}, "C 2p": {"electrons_per_atom": 2.6, "centre_eV": -4.78, "lower_mark_eV": -9.5, "upper_mark_eV": -0.3}, "O 2p": {"electrons_per_atom": 4.8, "centre_eV": -3.26, "lower_mark_eV": -7.3, "upper_mark_eV": -0.7}, "N 2p": {"electrons_per_atom": 3.7, "centre_eV": -4.9, "lower_mark_eV": -10.0, "upper_mark_eV": -1.5}, "H 1s": {"electrons_per_atom": 0.6, "centre_eV": -6.71, "lower_mark_eV": -9.9, "upper_mark_eV": -4.2}, "S 3p": {"electrons_per_atom": 3.7, "centre_eV": -3.17, "lower_mark_eV": -7.0, "upper_mark_eV": -0.6}}, "shares_within_0.3_eV_of_the_valence_band_top_percent": {"C 2p": 87, "O 2p": 5, "N 2p": 4, "S 3p": 4, "the rest": 1}, "shares_within_0.3_eV_of_the_conduction_band_bottom_percent": {"C 2p": 59, "O 2p": 19, "S 3p": 16, "H 1s": 1, "the rest": 5}, "shares_of_the_highest_filled_state_percent": {"C 2p": 92, "N 2p": 6, "O 2p": 1, "the rest": 1}, "shares_of_the_lowest_empty_state_percent": {"C 2p": 58, "O 2p": 19, "S 3p": 17, "H 1s": 1, "the rest": 5}}, "ground_state": {"method": "r²SCAN+rVV10", "program": "our DFT code", "energy_above_hull_meV_per_atom": 203, "magnetic_order": "none"}, "notes_on_the_results": {"notes": ["The remaining notes are on the crystal's structure and ground state.", "Its volume ends 5% smaller than in the measured structure from which it began. The calculation leaves out thermal and zero-point expansion."]}, "run_times": {"this_property": ["Our DFT code, r²SCAN+rVV10 single point with density of states (70 atoms, 36 k-points, 288-point k-mesh for the density of states): 3.5 min on 16 vCPUs (AMD EPYC)."]}}